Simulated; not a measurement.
{"material": "amorphous Mo₄₄B₄₀N₁₀W₆", "nominal_atomic_percent": {"B": 40.0, "Mo": 44.0, "N": 10.0, "W": 6.0}, "how_its_cells_were_made": "The learned potential PET-MAD-S 1.6 cooled 6 melts of about 100 atoms (starting temperature 3300 to 3700 K) at 91 to 100 K/ps, with its pressure corrected to DFT's, to 45% of their starting temperature, and then to 300 K in a few ps. VASP, in r²SCAN at one k-point, without spin, then relaxed each glass's atoms and volume at 0 K. Springs keep nitrogen atoms from pairing while a cell is hot, so a real melt might lose that nitrogen as gas. So fast a quench leaves more disorder than a real glass has, and the composition may really crystallise or unmix.", "cell": "Number 5 of 6. One cell's values scatter about the glass's.", "atoms_in_the_cell": {"B": 40, "Mo": 44, "N": 10, "W": 6}, "structure": {"method": "A learned potential's quench, relaxed in r²SCAN by VASP.", "cubic_cell_side_angstrom": 10.342, "positions_angstrom": {"B": [[3.11, 0.23, 3.5], [5.32, 0.63, 8.13], [6.68, 9.82, 7.59], [8.21, 3.55, 2.94], [4.81, 2.78, 0.53], [3.79, 7.71, 0.03], [4.64, 6.51, 9.33], [6.27, 1.92, 0.52], [10.3, 5.35, 9.64], [7.53, 7.51, 1.95], [6.87, 4.03, 6.88], [0.77, 9.75, 2.0], [5.16, 7.87, 5.23], [6.48, 4.83, 5.3], [3.67, 4.17, 7.81], [10.01, 0.7, 2.27], [10.05, 4.83, 6.75], [0.19, 2.29, 4.81], [4.32, 7.14, 3.62], [7.54, 5.97, 1.1], [7.63, 2.88, 10.18], [2.45, 3.71, 6.35], [3.66, 10.05, 8.41], [1.32, 4.24, 0.39], [9.51, 9.33, 5.29], [2.35, 4.73, 2.88], [3.27, 5.71, 8.51], [8.58, 7.56, 4.82], [0.7, 8.2, 1.25], [9.08, 8.1, 6.49], [3.51, 10.09, 1.77], [1.59, 1.12, 9.55], [1.0, 8.44, 3.15], [7.07, 4.67, 3.69], [2.8, 0.43, 5.52], [2.67, 6.21, 3.88], [6.13, 0.55, 4.75], [7.14, 7.49, 0.21], [6.94, 0.17, 3.26], [4.59, 9.04, 0.91]], "Mo": [[6.44, 3.99, 1.49], [1.82, 6.6, 10.18], [4.76, 3.44, 6.07], [0.82, 6.3, 2.44], [0.13, 6.76, 7.84], [5.71, 3.11, 8.78], [1.52, 4.32, 8.42], [5.53, 8.63, 9.2], [7.0, 1.6, 6.66], [6.8, 9.56, 1.15], [5.03, 9.27, 3.38], [5.34, 6.81, 1.43], [2.72, 5.92, 6.27], [4.46, 0.76, 10.17], [0.42, 2.41, 6.87], [8.04, 6.08, 6.54], [2.91, 7.97, 2.06], [2.8, 8.48, 4.77], [0.92, 0.19, 4.16], [4.84, 1.45, 2.49], [6.45, 2.63, 4.1], [0.4, 7.36, 5.0], [10.34, 2.94, 2.83], [9.18, 10.26, 7.33], [7.19, 9.11, 5.53], [3.14, 7.86, 8.15], [3.9, 4.67, 0.01], [8.1, 8.18, 8.58], [9.34, 7.05, 0.32], [9.81, 1.95, 9.84], [9.08, 8.84, 2.97], [7.32, 0.72, 9.36], [6.6, 6.84, 4.04], [8.05, 1.5, 1.8], [1.9, 1.38, 1.61], [9.07, 4.27, 0.82], [8.91, 5.78, 3.3], [1.5, 9.78, 7.13], [8.67, 1.02, 4.56], [5.35, 5.9, 7.07], [4.56, 4.93, 3.74], [9.66, 9.85, 0.25], [4.65, 9.74, 6.42], [3.11, 1.74, 7.37]], "N": [[2.17, 4.92, 1.38], [0.57, 3.08, 0.83], [4.42, 2.85, 4.02], [8.99, 1.86, 7.92], [3.53, 2.41, 1.03], [1.55, 2.28, 8.69], [4.2, 7.6, 6.29], [1.58, 7.73, 6.69], [0.72, 10.34, 9.08], [4.66, 4.94, 1.8]], "W": [[0.91, 4.55, 4.79], [2.27, 9.45, 10.26], [6.81, 5.61, 9.31], [8.68, 3.87, 8.25], [2.55, 2.43, 4.51], [8.7, 3.76, 5.26]]}}, "density": {"method": "The volume that VASP's r²SCAN gave after the learned potential's quench.", "known_error": "Against 31 measured amorphous metals it was 3% high on average, and its root-mean-square error in a change was 9%.", "g_per_cm3": 8.85}, "resistivity": {"method": "Calculated by the Kubo–Greenwood formula, in r²SCAN without spin, by our plane-wave PAW DFT code, at 500 eV on a shifted 3×3×3 mesh. The formula's delta function is broadened to a half-width of 0.1 eV at 1/e of its height. The conductivity is averaged over the axes. The structure is VASP's relaxed one, with no thermal motion, so the temperature enters only by the Fermi function. Spin–orbit coupling, localisation beyond the cell, and a real sample's impurities, voids and surfaces are left out.", "known_error": "It narrowly missed our bar on 93 measured amorphous metals with under 40% of Mn, Fe and Co. It was about 10% low on average, and the root-mean-square error of the logarithm was 26% (32% among films), against 53% for one constant. By a split made afterwards, the 71 that are based on transition metals give 21% against 28%, with 83% of clearly different pairs in the right order, where our bar is 85%. All ten that measure over 300 µΩ cm came out at 0.4 to 0.7 of that. Only one of the 93 held nitrogen, and none was a boride or phosphide of an early transition metal.", "at_300_k_microohm_cm": 153.0, "at_other_broadenings_microohm_cm": {"0.05 eV": 166.0, "0.2 eV": 157.0, "0.4 eV": 154.0}, "notes_on_the_results": {"cautions": ["Among the checked alloys that were calculated at 100 to 200 µΩ cm, one constant did as well as this method (22%), so a small difference from another such alloy may not be real."]}}, "density_of_states": {"method": "Our sums over the same levels, in r²SCAN without spin, by our plane-wave PAW DFT code, each broadened by exp(−x²/s²) with s = 0.15 eV, and counting both spins.", "known_error": "It wasn't checked against measurements. A measured Sommerfeld coefficient is larger than the bare one, by the electrons' coupling to vibrations and spins.", "at_the_fermi_level_per_ev_and_atom": 0.43}, "run_times": ["r²SCAN ground state and Kubo–Greenwood sums in our DFT code (100 atoms): 110 s on 16 vCPUs (AMD EPYC)."]}